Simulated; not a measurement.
{"formula": "KBa2NpO5", "space_group": "Immm", "property": "magnetic ordering temperature, exchange couplings and magnons", "method": {"name": "r²SCAN+U (U = 1 eV on Np) fit to collinear orders' energies, with a classical Monte Carlo", "program": "The DFT code and UppASD 6.0.2", "known_error": "Our tests had too few crystals with such spins to give its error."}, "notes": ["These values belong to the calculated collinear order, which may well not be the real one, and another order would have others.", "The couplings are from the energies of collinear orders, with the relaxed crystal held. 16 runs were made, in cells of up to 36 atoms. The k-meshes have 15 to 30 points.", "The Curie–Weiss temperature is much rougher than an ordering temperature, and can have the wrong sign where couplings compete.", "With the same couplings, quantum spins S would have mean-field and Curie–Weiss temperatures (S + 1)/S times as large as these classical ones.", "With a U the couplings and magnons may still be too strong. Classical spins order too low, which can hide that in the temperature.", "The remaining notes are on the crystal's structure and ground state.", "The ground state's moments on neptunium are the spins alone, without the orbital moments that spin–orbit coupling brings. The real moments on neptunium, and their order, may be quite different, or they may vanish.", "With spin–orbit coupling a gap in r²SCAN+U is usually too narrow, so it needn't be nearer the real one than the gap without.", "r²SCAN+U can choose the wrong magnetic order, or give one to a crystal that really has none."], "caution": "Some of these results are doubtful; see the notes after them.", "values": {"neel_temperature_K": null}, "structure": {"cell": {"a": 4.407, "b": 6.486, "c": 12.348}, "sites": [["K", "2a", 0, 0, 0], ["Ba", "4j", 0.5, 0, 0.2771], ["Np", "2c", 0.5, 0.5, 0], ["O", "2d", 0.5, 0, 0.5], ["O", "8l", 0, 0.2177, 0.3709]], "relaxed_in": "r²SCAN+U (U = 1 eV on Np)", "starting_structure": "a calculated one from the Alexandria database"}, "ground_state": {"method": "r²SCAN+U", "program": "dft", "energy_above_hull_meV_per_atom": 43, "magnetic_order": "antiferromagnetic"}, "notes_on_the_results": {"notes": ["Because of the f moments of Np, none of the figures below is given as a value.", "They are fitted to E = −Σ J e·e over pairs of unit vectors, so a positive J favours parallel spins. There are 5 couplings, out to 8.8 Å, which take in those of longer bonds. The fit misses the energies by 0.00 meV per spin, where those energies span 4.2 meV per spin. The spins are Np 2.0 μB, by the orders' net moments. Spin–orbit coupling is left out, and the functional describes the f moments of Np badly, so what follows may be far from the truth.", "The chief couplings in meV, each with the first atom's number of such neighbours and how their spins lie: Np–Np −2.05 (2 at 4.41 Å, opposed), −0.01 (2 at 6.49 Å, parallel), −0.02 (8 at 7.31 Å, half opposed), −0.01 (4 at 7.84 Å, opposed), −0.02 (2 at 8.81 Å, parallel).", "All of one atom's couplings add up to: Np +4.04 meV. In such a sum each counts as positive where it favours this order. In the model, parallel spins lie 4.2 meV per spin above this order, with the structure held.", "Cooled in UppASD, the model ends in a spiral or canted state, 0.01 meV per spin below this order. That gain is 0.5% of the cooled state's energy. In that state the Np–Np pairs at 7.31 Å that are opposed in this order have a mean cosine of 0.00, and the Np–Np pairs at 7.31 Å that are parallel in this order have a mean cosine of 0.00.", "In a classical Monte Carlo (UppASD) the cooled state orders at 0.79 K, against 16 K in mean field. That state isn't the collinear order that was calculated. Its couplings of over a twentieth of the strongest join the spins only into chains. The Monte Carlo's figure then rests on what little holds the order together, and on the shape of the sample that was simulated, so it isn't given as a value. Whether and where the real crystal orders would also depend on quantum fluctuations and on the anisotropy, which is left out. The Curie–Weiss temperature is −17 K for these classical spins."]}, "run_times": {"this_property": ["r²SCAN+U single point, 8 runs (18 atoms, 30 k-points, spin-polarised): 35 to 56 s each on 4 vCPUs (Intel Xeon), summing to 6.1 min.", "r²SCAN+U single point, 8 runs (36 atoms, spin-polarised): from 27 s (15 k-points) to 87 s (18 k-points) on 16 vCPUs (Intel Xeon), summing to 6.7 min.", "UppASD, classical Heisenberg Monte Carlo temperature scan with the model's ground state (2 spins and 18 couplings per cell, supercells of some thousands of spins): 16 s on 16 vCPUs (AMD EPYC).", "Together these used 2.3 vCPU-hours."]}}